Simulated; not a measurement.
{"formula": "Ag3RhF6", "space_group": "Fmmm", "property": "effective masses", "method": {"name": "r²SCAN without spin–orbit coupling or phonons, as the bare bands' conductivity masses, averaged over each edge's carriers at 300 K", "program": "The DFT code and BoltzTraP2 26.3.1", "known_error": "We have no test on the edges of a gap that may lie between d levels, whose masses depend strongly on the functional."}, "notes": ["A carrier's mass is the harmonic mean over directions.", "The distance to the next band is the least at one k-point, among the states within 0.1 eV of the edge.", "Coordinates of k are in the reciprocal axes of the conventional cell.", "The remaining notes are on the crystal's structure and ground state.", "r²SCAN puts Cu's and Ag's filled d levels too high, so such a compound's gap is typically 1 to 2 eV too narrow, and can close."], "caution": "Some of these results are doubtful; see the notes after them.", "structure": {"cell": {"a": 7.036, "b": 8.325, "c": 10.3}, "sites": [["Ag", "4a", 0, 0, 0], ["Ag", "8f", 0.25, 0.25, 0.25], ["Rh", "4b", 0, 0, 0.5], ["F", "8h", 0, 0.2638, 0], ["F", "16n", 0.2004, 0, 0.3657]], "relaxed_in": "r²SCAN", "starting_structure": "a calculated one from the Alexandria database"}, "values": {"electron_mass_mₑ": 0.62, "electron_masses_by_direction_mₑ": {"along b": 0.45, "along c": 0.71, "along a": 0.82}, "electron_density_of_states_mass_mₑ": 0.63, "effective_density_of_conduction_states_at_300_K_per_cm3": 1.3e+19, "conduction_bottom_at": "Γ", "distance_to_the_next_conduction_band_eV": 1.47, "hole_mass_mₑ": 3.0, "hole_masses_by_direction_mₑ": {"along b": 1.7, "along c": 4.4, "along a": 4.7}, "hole_density_of_states_mass_mₑ": 3.6, "effective_density_of_valence_states_at_300_K_per_cm3": 1.7e+20, "valence_top_at": "zone-boundary point k = (0, 1, 0)", "distance_to_the_next_valence_band_eV": 0.1}, "ground_state": {"method": "r²SCAN", "program": "dft", "energy_above_hull_meV_per_atom": 60, "magnetic_order": "none"}, "notes_on_the_results": {"notes": ["HSE06 puts the valence top near k = (0, 0.45, 1), so the holes' masses may differ from these.", "The gap of these bands, 0.94 eV, is well under HSE06's with spin–orbit coupling, 2.45, but HSE06 can overstate the gaps of such compounds, so either may be the nearer.", "The remaining notes are on the crystal's structure and ground state.", "The crystal lies 60 meV per atom above another structure of this formula, one built by analogy with a form of Rb₃RhF₆, in space group P2_1/c."]}, "run_times": {"this_property": ["r²SCAN single point with band energies, 2 runs (10 atoms, 189 k-points): 16 s (bands at 79 k-points) and 17 s (bands at 116 k-points) on 4 vCPUs (AMD EPYC).", "r²SCAN single point with band energies, 3 runs (10 atoms, 189 k-points): from 7 s to 13 s (both of those: bands at 320 k-points) on 16 vCPUs (AMD EPYC), summing to 32 s.", "BoltzTraP2, band interpolation and Boltzmann transport (10 atoms, 5 bands, 446 irreducible k-points): 8 s on 4 vCPUs (AMD EPYC).", "Together these used 11 vCPU-minutes."]}}